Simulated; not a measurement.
{"formula": "C16H19NO", "space_group": "P-1", "property": "refractive index and optical absorption", "method": {"name": "r²SCAN+rVV10 by independent particles, moved to HSE06's gap, without excitons, local fields, phonons or spin–orbit coupling", "program": "dft", "known_error": "In our tests on three crystals of molecules or rare-gas atoms the refractive index was 6 to 9% too high, partly because their relaxed cells are denser than the measured ones."}, "notes": ["Local fields, which are strong in a molecule or a molecular ion, would lower the index most along its bonds, and can halve the birefringence, though they hardly changed a carbonate's.", "The onsets rest on HSE06's gap, which is too narrow in such crystals, and leave out excitons, which lower a real edge and so take back much of that error, or reverse it. In our two tests, that gap lay 0.3 and 0.4 eV above the measured edge of absorption.", "Coordinates of k are in the reciprocal axes of the conventional cell.", "The remaining notes are on the crystal's structure and ground state.", "In a crystal of molecules, the gap in r²SCAN+rVV10 was typically 35 to 45% narrower than by G₀W₀ in our tests."], "values": {"refractive_index_at_long_wavelengths": 1.77, "electronic_permittivity": 3.15, "refractive_index_at_589_nm": 1.84, "refractive_index_at_589_nm_by_polarisation": {"at 25° from b": 1.64, "at 8° from a": 1.79, "at 22° from c": 2.07}, "birefringence_at_long_wavelengths": 0.328, "birefringence_at_589_nm": 0.43, "abbe_number": 13, "onset_of_direct_absorption_at_1_per_μm_eV": 3.63, "onset_above_band_gap_eV": 0.06, "onset_of_direct_absorption_at_10_per_μm_eV": 3.63, "direct_absorption_at_589_nm_per_μm": 0, "efficiency_of_an_ideal_solar_cell_0.5_μm_thick_by_direct_absorption_percent": 0.7}, "structure": {"cell": {"a": 5.171, "b": 9.166, "c": 13.631, "alpha": 88.42, "beta": 89.04, "gamma": 78.01}, "sites": [["C", "2i", 0.0408, 0.2106, 0.0385], ["C", "2i", 0.0496, 0.5255, 0.1851], ["C", "2i", 0.0806, 0.2697, 0.9393], ["C", "2i", 0.0901, 0.0251, 0.2271], ["C", "2i", 0.0927, 0.9833, 0.3259], ["C", "2i", 0.1379, 0.3816, 0.7442], ["C", "2i", 0.1374, 0.4374, 0.6396], ["C", "2i", 0.1468, 0.6213, 0.1053], ["C", "2i", 0.1967, 0.5947, 0.6342], ["C", "2i", 0.2612, 0.1146, 0.1921], ["C", "2i", 0.263, 0.0297, 0.3905], ["C", "2i", 0.2926, 0.2142, 0.8823], ["C", "2i", 0.3034, 0.2588, 0.7798], ["C", "2i", 0.3242, 0.3355, 0.5714], ["C", "2i", 0.4383, 0.1152, 0.3547], ["C", "2i", 0.4393, 0.1568, 0.2561], ["H", "2i", 0.0405, 0.0867, 0.6483], ["H", "2i", 0.0431, 0.0113, 0.8224], ["H", "2i", 0.0664, 0.5531, 0.3864], ["H", "2i", 0.0551, 0.5534, 0.8482], ["H", "2i", 0.067, 0.6724, 0.6817], ["H", "2i", 0.2174, 0.4576, 0.224], ["H", "2i", 0.2599, 0.5517, 0.049], ["H", "2i", 0.1734, 0.64, 0.5591], ["H", "2i", 0.2835, 0.2235, 0.5704], ["H", "2i", 0.2607, -0.0019, 0.4678], ["H", "2i", 0.3072, 0.3812, 0.4964], ["H", "2i", 0.2836, 0.6837, 0.1369], ["H", "2i", 0.4334, 0.1924, 0.0694], ["H", "2i", 0.4013, 0.5894, 0.6558], ["H", "2i", 0.4518, 0.1278, 0.9109], ["H", "2i", 0.4502, 0.1911, 0.7332], ["H", "2i", 0.4219, 0.7786, 0.7726], ["H", "2i", 0.4249, 0.8488, 0.5966], ["H", "2i", 0.5297, 0.3248, 0.5938], ["O", "2i", 0.1839, 0.7925, 0.93], ["N", "2i", 0.2632, 0.1632, 0.0935]], "relaxed_in": "r²SCAN+rVV10", "starting_structure": "a measured one from the Crystallography Open Database"}, "ground_state": {"method": "r²SCAN+rVV10", "program": "dft", "energy_above_hull_meV_per_atom": 135, "magnetic_order": "none"}, "notes_on_the_results": {"notes": ["Every transition is moved up by 0.78 eV, which makes the least direct gap 3.63 eV, as in HSE06. The band gap in HSE06 is 3.57 eV, and without phonons nothing is absorbed between the two.", "The transition across r²SCAN+rVV10's least direct gap, at a point near k = (0.38, −0.18, 0.49), is allowed: its Kane energy 2|p|²/m is 1.00 eV, as a mean over polarisations.", "Some polarisation reaches 1 per μm at 3.63 eV, and at 4.56 eV all of them do, a spread of 0.93 eV. The first polarisation lies at 28° from c and the last at 51° from b, 51° apart. In between, the strongest absorption falls back to 0.00 per μm, at 4.08 eV.", "Up to 11 eV, the mean ε₂, smoothed by 0.1 eV, has peaks of 5.1 at 3.8 eV, 0.55 at 4.4 eV, 3.1 at 6.2 eV and 1.4 at 6.9 eV.", "The remaining notes are on the crystal's structure and ground state.", "Its volume ends 8% smaller and its cell's b ends 6% shorter than in the measured structure from which it began. The calculation leaves out thermal and zero-point expansion."]}, "run_times": {"this_property": ["HSE06 single point with band energies (74 atoms, 20 k-points, bands at 7 k-points): 58 s on 32 vCPUs (Intel Xeon).", "r²SCAN+rVV10 single point with independent-particle optics (74 atoms, 30 k-points, 258 bands, k·p interpolation between the k-points): 60 s on 16 vCPUs (Intel Xeon).", "r²SCAN+rVV10 single point with independent-particle optics (74 atoms, 30 k-points, 1 k-point for the optics, 100 empty bands): 58 s on 16 vCPUs (Intel Xeon).", "Together these used 62 vCPU-minutes."]}}